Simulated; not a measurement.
{"series": "Loss of an alkene from NEt2 in Si(NEt2)Z3, in the gas", "what_changes": "the ligand Z, which stays", "about": "These values are gathered from the members' own records, and the series may have further members that aren't given here. A pair of members is compared in the methods that have both. The methods disagree on it if two put it in opposite orders, each by more than any stated margin, and it's otherwise too close to tell if one is within that margin. Signs are counted likewise. A percentage is null where the mean size is within the margin. Agreement between methods doesn't show that they're right.", "quantities": [{"quantity": "the reaction's enthalpy at 298 K, in kJ/mol", "methods_and_checks": ["Single points, in Gaussian bases, on PBE0-D3(BJ) structures, with shared vibrational and spin–orbit terms. CCSD(T) is in a triple-zeta basis, with MP2's correction to quadruple zeta. A member may never have been made. The check that follows covers only the members that are marked as within it. On 16 measured enthalpies of reductive elimination (of H2, CH4, SiH4 or a halogen, mostly from groups 13 and 14), ωB97M-V is off by a mean of 11 kJ/mol (3.7%), and passes the marks that were set beforehand."], "members": [{"member": "SiH3(NEt2) (Z = H)", "ωB97M-V": 72.0, "PBE0-D3(BJ)": 85.6, "r²SCAN-D4": 75.8, "ωB97M(2)": 74.0, "CCSD(T)": 69.0}, {"member": "SiMe3(NEt2) (Z = Me)", "ωB97M-V": 73.1, "PBE0-D3(BJ)": 85.6, "r²SCAN-D4": 76.0, "ωB97M(2)": 74.8, "CCSD(T)": 69.8}, {"member": "SiF3(NEt2) (Z = F)", "ωB97M-V": 73.6, "PBE0-D3(BJ)": 86.4, "r²SCAN-D4": 77.4, "ωB97M(2)": 75.5, "CCSD(T)": 70.1}, {"member": "SiCl3(NEt2) (Z = Cl)", "ωB97M-V": 75.3, "PBE0-D3(BJ)": 87.8, "r²SCAN-D4": 77.8, "ωB97M(2)": 77.7, "CCSD(T)": 72.4}, {"member": "Si(NMe2)3(NEt2) (Z = NMe2, dimethylamido)", "ωB97M-V": 75.7, "PBE0-D3(BJ)": 87.4, "r²SCAN-D4": 77.5, "ωB97M(2)": 77.0, "CCSD(T)": 72.1}, {"member": "Si(NEt2)4 (Z = NEt2, diethylamido)", "ωB97M-V": 75.4, "PBE0-D3(BJ)": 82.6, "r²SCAN-D4": 75.9, "ωB97M(2)": 75.8}, {"member": "Si(NEt2)(OMe)3 (Z = OMe, methoxo)", "ωB97M-V": 74.1, "PBE0-D3(BJ)": 86.5, "r²SCAN-D4": 76.7, "ωB97M(2)": 75.5, "CCSD(T)": 70.8}], "agreement": {"margin": 4.0, "all methods": {"on_each_member's_sign": {"agree": 7, "disagree": 0}, "on_each_pair's_order": {"agree": 0, "disagree": 0, "too_close_to_tell": 21}}, "PBE0-D3(BJ) against ωB97M-V": {"on_each_member's_sign": {"agree": 7, "disagree": 0}, "on_each_pair's_order": {"agree": 0, "disagree": 0, "too_close_to_tell": 21}, "mean_difference": 11.8, "mean_absolute_difference_as_percent_of_the_mean_size": 15.9, "mean_absolute_difference_in_changes_between_members_as_percent_of_their_mean_size": null}, "r²SCAN-D4 against ωB97M-V": {"on_each_member's_sign": {"agree": 7, "disagree": 0}, "on_each_pair's_order": {"agree": 0, "disagree": 0, "too_close_to_tell": 21}, "mean_difference": 2.56, "mean_absolute_difference_as_percent_of_the_mean_size": 3.4, "mean_absolute_difference_in_changes_between_members_as_percent_of_their_mean_size": null}, "ωB97M(2) against ωB97M-V": {"on_each_member's_sign": {"agree": 7, "disagree": 0}, "on_each_pair's_order": {"agree": 0, "disagree": 0, "too_close_to_tell": 21}, "mean_difference": 1.59, "mean_absolute_difference_as_percent_of_the_mean_size": 2.1, "mean_absolute_difference_in_changes_between_members_as_percent_of_their_mean_size": null}, "CCSD(T) against ωB97M-V": {"on_each_member's_sign": {"agree": 6, "disagree": 0}, "on_each_pair's_order": {"agree": 0, "disagree": 0, "too_close_to_tell": 15}, "mean_difference": -3.27, "mean_absolute_difference_as_percent_of_the_mean_size": 4.4, "mean_absolute_difference_in_changes_between_members_as_percent_of_their_mean_size": null}}}, {"quantity": "the saddle point's enthalpy over the separate reactants at 298 K, in kJ/mol", "methods_and_checks": ["Single points, in Gaussian bases, on PBE0-D3(BJ) structures, with shared vibrational and spin–orbit terms. CCSD(T) is in a triple-zeta basis, with MP2's correction to quadruple zeta. A member may never have been made. The check that follows covers only the members that are marked as within it. A check on 9 measured activation energies (of β-hydride elimination from alkyls of B, Al and Ga, and of the decay of SiH4, Si2H6 and GeH4) missed its marks, as only 5 gave a saddle in PBE0. With ωB97M-V added for such saddles, 9 of the same cases give one, and ωB97M-V is off by a mean of 10 kJ/mol (6.3%), and most on Si2H6, whose saddle lies under its products. Its changes between like molecules are 83% off, and too few are clear for a verdict."], "members": [{"member": "SiH3(NEt2) (Z = H)", "ωB97M-V": 285.7, "PBE0-D3(BJ)": 280.2, "r²SCAN-D4": 273.3, "ωB97M(2)": 286.9, "CCSD(T)": 285.9}, {"member": "SiMe3(NEt2) (Z = Me)", "ωB97M-V": 276.5, "PBE0-D3(BJ)": 272.1, "r²SCAN-D4": 267.4, "ωB97M(2)": 278.6, "CCSD(T)": 278.3}, {"member": "SiF3(NEt2) (Z = F)", "ωB97M-V": 309.9, "PBE0-D3(BJ)": 301.3, "r²SCAN-D4": 283.5, "ωB97M(2)": 312.5, "CCSD(T)": 311.1}, {"member": "SiCl3(NEt2) (Z = Cl)", "ωB97M-V": 307.3, "PBE0-D3(BJ)": 298.0, "r²SCAN-D4": 279.6, "ωB97M(2)": 308.5, "CCSD(T)": 306.6}, {"member": "Si(NMe2)3(NEt2) (Z = NMe2, dimethylamido)", "ωB97M-V": 283.3, "PBE0-D3(BJ)": 279.4, "r²SCAN-D4": 275.0, "ωB97M(2)": 284.5, "CCSD(T)": 283.5}, {"member": "Si(NEt2)4 (Z = NEt2, diethylamido)", "ωB97M-V": 286.9, "PBE0-D3(BJ)": 284.0, "r²SCAN-D4": 279.9, "ωB97M(2)": 288.4}, {"member": "Si(NEt2)(OMe)3 (Z = OMe, methoxo)", "ωB97M-V": 285.0, "PBE0-D3(BJ)": 281.6, "r²SCAN-D4": 276.3, "ωB97M(2)": 287.0, "CCSD(T)": 286.3}], "agreement": {"margin": 4.0, "all methods": {"on_each_member's_sign": {"agree": 7, "disagree": 0}, "on_each_pair's_order": {"agree": 11, "disagree": 0, "too_close_to_tell": 10}}, "PBE0-D3(BJ) against ωB97M-V": {"on_each_member's_sign": {"agree": 7, "disagree": 0}, "on_each_pair's_order": {"agree": 14, "disagree": 0, "too_close_to_tell": 7}, "mean_difference": -5.43, "mean_absolute_difference_as_percent_of_the_mean_size": 1.9, "mean_absolute_difference_in_changes_between_members_as_percent_of_their_mean_size": 20.8}, "r²SCAN-D4 against ωB97M-V": {"on_each_member's_sign": {"agree": 7, "disagree": 0}, "on_each_pair's_order": {"agree": 11, "disagree": 0, "too_close_to_tell": 10}, "mean_difference": -14.2, "mean_absolute_difference_as_percent_of_the_mean_size": 4.9, "mean_absolute_difference_in_changes_between_members_as_percent_of_their_mean_size": 68.0}, "ωB97M(2) against ωB97M-V": {"on_each_member's_sign": {"agree": 7, "disagree": 0}, "on_each_pair's_order": {"agree": 14, "disagree": 0, "too_close_to_tell": 7}, "mean_difference": 1.69, "mean_absolute_difference_as_percent_of_the_mean_size": 0.6, "mean_absolute_difference_in_changes_between_members_as_percent_of_their_mean_size": 4.5}, "CCSD(T) against ωB97M-V": {"on_each_member's_sign": {"agree": 6, "disagree": 0}, "on_each_pair's_order": {"agree": 11, "disagree": 0, "too_close_to_tell": 4}, "mean_difference": 0.667, "mean_absolute_difference_as_percent_of_the_mean_size": 0.3, "mean_absolute_difference_in_changes_between_members_as_percent_of_their_mean_size": 7.0}}}]}